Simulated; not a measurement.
{"formula": "Cu2PdTe2Se", "space_group": "C2/m", "property": "relaxed structure and formation energy", "method": {"name": "r²SCAN", "program": "dft", "known_error": "On compounds other than oxides and halides in our tests, it missed measured formation enthalpies by 0.06 eV per atom and volumes by 1.6% on average. Its competing phases and elements may have used any of our builds. Put on one zero, their energies agreed within 0.13 meV per atom in nine of ten, but about one magnetic run in fifty ended in another state."}, "notes": ["The values with spin–orbit coupling rest on a further run, with no atom moved. All the others leave it out.", "The hull is built from a list of measured and predicted phases of these elements, in the same method. Most of those were relaxed by a learned potential and then loosely by DFT, which in a few left the potential's cell as it was.", "In our tests the cohesive energies of 22 transition metals missed by 0.4 eV per atom on average, and a compound carries its elements' errors in proportion.", "The states at the Fermi level are averaged over about 0.1 eV.", "A label such as Cu1 counts that element's sites, in the structure's order.", "Our list of phases has no other structure of this formula, so none was compared."], "caution": "Some of these results are doubtful; see the notes after them.", "structure": {"cell": {"a": 18.539, "b": 3.802, "c": 7.953, "beta": 99.46}, "sites": [["Cu", "4i", 0.0313, 0, 0.1616], ["Cu", "4i", 0.2968, 0, 0.5551], ["Pd", "4i", 0.3465, 0, 0.8827], ["Te", "4i", 0.2481, 0, 0.2394], ["Te", "4i", 0.4407, 0, 0.617], ["Se", "4i", 0.0991, 0, 0.9286]], "relaxed_in": "r²SCAN", "before_relaxation": {"source": "a calculated one from the Open Quantum Materials Database", "space_group": "C2/m", "cell": {"a": 19.164, "b": 3.928, "c": 7.05, "beta": 96.95}, "sites": [["Cu", "4i", 0.0412, 0, 0.1568], ["Cu", "4i", 0.2891, 0, 0.5701], ["Pd", "4i", 0.3485, 0, 0.9518], ["Te", "4i", 0.2466, 0, 0.2076], ["Te", "4i", 0.4239, 0, 0.6139], ["Se", "4i", 0.0883, 0, 0.856]]}}, "values": {"formation_energy_eV_per_atom": -0.163, "energy_above_hull_meV_per_atom": 83, "cohesive_energy_eV_per_atom": 3.32, "band_gap_eV": 0.0, "states_at_fermi_level_per_eV_per_atom": 0.28, "unenhanced_sommerfeld_coefficient_mJ_per_K2_per_mol_of_atoms": 0.67, "density_g_per_cm3": 6.82, "volume_Å3_per_atom": 23.04, "magnetic_order": "none", "formation_energy_with_spin_orbit_eV_per_atom": -0.16, "band_gap_with_spin_orbit_eV": 0.0, "states_at_fermi_level_with_spin_orbit_per_eV_per_atom": 0.3, "dimensions_of_bonding": 3, "is_polar": false, "nearest_neighbours_Å": {"Cu–Se": 2.4, "Cu–Te": 2.53, "Pd–Se": 2.53}, "neighbours": {"Cu1": "2 Se at 2.40 and 2.41 Å, 2 Te at 2.58 Å, 1 Cu at 2.64 Å and 2 Pd at 3.02 Å [CuSe₂Te₂ tetrahedron, angles 95 to 117°]", "Cu2": "4 Te (1 at 2.53, 1 at 2.63 and 2 at 2.72 Å), 1 Pd at 2.62 Å and 2 Cu at 2.62 Å [CuTe₄ tetrahedron, angles 88 to 120°]", "Pd": "2 Se at 2.53 Å, 3 Cu (1 at 2.62 and 2 at 3.02 Å) and 4 Te (2 at 2.66, 1 at 2.95 and 1 at 3.62 Å)", "Te1": "3 Cu (1 at 2.53 and 2 at 2.72 Å) and 3 Pd (2 at 2.66 and 1 at 3.62 Å)", "Te2": "3 Cu (2 at 2.58 and 1 at 2.63 Å), 1 Pd at 2.95 Å and 1 Te at 3.11 Å", "Se": "2 Cu at 2.40 and 2.41 Å and 2 Pd at 2.53 Å"}, "shortest_distances_of_other_pairs_Å": {"Pd–Pd": 3.8}, "lowest_mixture_of_other_formulas": [{"formula": "PdTe2", "space_group": "P-3m1", "share_of_atoms": 0.5, "formation_energy_eV_per_atom": -0.334, "structure_is_from": "the Materials Project"}, {"formula": "Cu3Se2", "space_group": "P-42_1m", "share_of_atoms": 0.417, "formation_energy_eV_per_atom": -0.191, "structure_is_from": "the Materials Project"}, {"formula": "Cu", "share_of_atoms": 0.083}], "energy_above_that_mixture_meV_per_atom": 83}, "notes_on_the_results": {"notes": ["DFT reaches this structure both by itself and after a learned potential has taken the relaxation's first steps. No distortion of lower symmetry was looked for, except any that an order of spins or orbitals brings, so the crystal may be unstable against one.", "The crystal's relaxation moved far from the starting structure.", "Through its 2 Te and 2 Se, Cu1 shares edges with 1 Cu and 2 Pd, and corners with 4 Cu (Cu–Te–Cu 95 to 102°) and 2 Pd. Through its 4 Te, Cu2 shares a face with 1 Pd, edges with 2 Cu, and corners with 4 Cu (Cu–Te–Cu 88 to 102°) and 7 Pd. Through its 4 Te and 2 Se, Pd shares a face with 1 Cu, edges with 2 Cu and 4 Pd, and corners with 9 Cu.", "The formation energy is relative to fcc Cu, fcc Pd (ferromagnetic in r²SCAN, unlike the real metal; the moments lower that metal by about 10 meV per Pd atom), trigonal Te and trigonal Se.", "No lower state came from starting with parallel or opposed spins.", "Its electrons could fill whole bands, but these overlap the next by at least 1.11 eV."]}, "run_times": {"relaxation_and_ground_state": ["The learned potential PET-MAD, first guess at the structure, which DFT may not use (12 atoms): 11 s on 4 vCPUs (AMD EPYC).", "r²SCAN single point, 6 runs (12 atoms): from 29 s (36 k-points, spin-polarised) to 45 s (144 k-points, light settings) on 4 vCPUs (Intel Xeon), summing to 3.3 min.", "r²SCAN single point, 9 runs: from 13 s (12 atoms, 135 k-points, spin-polarised, light settings) to 70 s (24 atoms, 80 k-points, spin-polarised, light settings) on 16 vCPUs (Intel Xeon), summing to 5.4 min.", "r²SCAN relaxation, 4 runs (12 atoms): from 11 s (60 k-points, 2 steps) to 31 s (150 k-points, 10 steps) on 16 vCPUs (Intel Xeon), summing to 89 s.", "r²SCAN single point with band energies (12 atoms, 200 k-points, bands at 225 k-points): 34 s on 16 vCPUs (Intel Xeon).", "r²SCAN single point with density of states (12 atoms, 80 k-points, 640-point k-mesh for the density of states): 18 s on 16 vCPUs (Intel Xeon).", "r²SCAN+SOC single point with density of states (12 atoms, 80 k-points, 640-point k-mesh for the density of states): 66 s on 16 vCPUs (Intel Xeon).", "Together these used 2.6 vCPU-hours."]}}